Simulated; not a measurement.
{"formula": "CaLu2O4", "space_group": "Fd-3m", "property": "large polarons", "method": {"name": "r²SCAN, by Fröhlich's model and Feynman's solution of it, from the band masses, the Born charges and the vibrations at Γ", "program": "dft", "known_error": "In our tests on six simple semiconductors and halides, the electrons' coupling lay within 20% of the value that follows from measurements in five (listed by Devreese, arXiv:cond-mat/0004497) and was half of it in CuCl (whose measured phonon we took from memory), and holes, edges of d or f bands and compounds of Pb, Bi or Po weren't tested."}, "notes": ["r²SCAN puts lutetium's filled 4f level too high, which may make the holes too heavy. In our tests on 66 wide-gap oxides of Lu, their conductivity mass in r²SCAN was typically 1.5 times that on HSE06's bands, and in 20 it was over twice that.", "Masses are in electron masses, at the polar phonons' energy from each band edge, and α is the Fröhlich coupling. The model leaves out short-range forces, which can trap a carrier whatever its α.", "The remaining notes are on the crystal's structure and ground state.", "The gap in r²SCAN is typically 20 to 30% too narrow, by our tests."], "values": {"electron_frohlich_coupling": 1.84, "electron_polaron_binding_meV": 128, "electron_polaron_mass_m_e": 0.59, "hole_frohlich_coupling": null, "hole_polaron_binding_meV": null, "hole_polaron_mass_m_e": null, "mean_longitudinal_polar_phonon_meV": 68}, "structure": {"origin_choice": 2, "cell": {"a": 9.426}, "sites": [["Ca", "8a", 0.125, 0.125, 0.125], ["Lu", "16d", 0.5, 0.5, 0.5], ["O", "32e", 0.2638, 0.2638, 0.2638]], "relaxed_in": "r²SCAN", "starting_structure": "a calculated one from the Open Quantum Materials Database"}, "ground_state": {"method": "r²SCAN", "program": "dft", "energy_above_hull_meV_per_atom": 36, "magnetic_order": "none"}, "notes_on_the_results": {"notes": ["ε∞ is 3.58 and ε₀ is 12.9, and 1/ε∞ − 1/ε₀, as a mean over directions, is 0.202. The longitudinal polar modes that screen most lie between 47 and 72 meV.", "Electrons, at Γ: the conductivity mass is 0.41, and α uses ⟨√m⟩² = 0.41. Summed over the polar modes, α is 1.84, and with a mean phonon of 68 meV the length √(ħ/2mω) is 11.6 Å. The polaron is bound by 128 meV, and its mass is 0.59.", "Holes, at X: the conductivity mass is 2.0, and α uses ⟨√m⟩² = 3.2, over 2 bands. Summed over the polar modes, α is 5.13, and with a mean phonon of 68 meV the length √(ħ/2mω) is 4.2 Å. The polaron is bound by 376 meV, and its mass is 18. With the band's anisotropy, the coupling is taken to add to the polaron's mass as α = 6.38 would in a round band. The bands' mixing, which is left out, would make the polaron heavier. By direction and band, the masses run from about 0.77 to 13 or more, so one mass stands for them only roughly. The polaron's mass is unsure, since at so strong a coupling it rises steeply with any error in α, and the carrier may trap itself. None of these numbers for the holes counts as a value, since in r²SCAN another valley at Γ, or a flat stretch of the band, lies within 0.05 eV of their edge, and the model leaves that out."]}, "run_times": {"this_property": ["r²SCAN DFPT Γ-point phonons, permittivity and Born charges with their ground state (14 atoms, 4×4×4 k-mesh, further k-points of its own for the field's response): 31 s on 16 vCPUs (AMD EPYC).", "r²SCAN single point with band energies, 5 runs (14 atoms, 4×4×4 k-mesh): from 7 s (bands at 12 k-points) to 17 s (bands at 56 k-points) on 4 vCPUs (AMD EPYC), summing to 56 s.", "Together these used 12 vCPU-minutes."]}}